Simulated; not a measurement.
{"formula": "Sr2CaGa", "space_group": "P4/mmm", "property": "electric field gradients and quadrupole couplings", "method": {"name": "r²SCAN", "program": "dft", "known_error": "In our tests on 74 crystals, 83 quadrupole couplings of various elements lay typically 10% from the measured ones, and within 25% four times in five, though small ones can be far off."}, "notes": ["The gradients are for atoms at rest. Vzz is the tensor's principal value of largest size. A coupling is the size of eQVzz/h, for the isotope's tabulated quadrupole moment Q (Stone, IAEA, INDC(NDS)-0833, 2021)."], "caution": "Some of these results are doubtful; see the notes after them.", "values": {"sites": {"Sr": {"Vzz_1e21_V_per_m2": 0.46, "asymmetry": 0.0, "isotope": "87Sr", "quadrupole_coupling_size_MHz": 3.42, "highest_NQR_line_MHz": 0.571}, "Ca": {"Vzz_1e21_V_per_m2": 0.48, "asymmetry": 0.0, "isotope": "43Ca", "quadrupole_coupling_size_MHz": 0.478, "highest_NQR_line_MHz": 0.102}, "Ga": {"Vzz_1e21_V_per_m2": -2.23, "asymmetry": 0.0, "Vzz_axis": "along c", "isotope": "69Ga", "quadrupole_coupling_size_MHz": 9.24, "highest_NQR_line_MHz": 4.62}}}, "structure": {"cell": {"a": 3.945, "c": 9.977}, "sites": [["Sr", "2g", 0, 0, 0.315], ["Ca", "1c", 0.5, 0.5, 0], ["Ga", "1d", 0.5, 0.5, 0.5]], "relaxed_in": "r²SCAN", "starting_structure": "a calculated one from the Alexandria database"}, "ground_state": {"method": "r²SCAN", "program": "dft", "energy_above_hull_meV_per_atom": 66, "magnetic_order": "none"}, "notes_on_the_results": {"notes": ["By Löwdin's projections, Ga's p orbital along the axis of Vzz holds 0.89 electrons, and the two across it 0.69 each on average. These counts move charge from anions to cations, so they compare only between sites with like neighbours, and to about 0.03 electron. In our tests an imbalance of under 0.2 electron followed the gradient poorly.", "At Sr and Ca, a coarser mesh of k-points may change the gradient by up to a quarter, or by 0.04 × 10²¹ V/m² where it is small."]}, "run_times": {"this_property": ["r²SCAN single point with electric field gradients (4 atoms, 6,272 k-points): 12 s on 16 vCPUs (AMD EPYC).", "r²SCAN single point with electric field gradients (4 atoms, 2,560 k-points): 20 s on 4 vCPUs (AMD EPYC).", "r²SCAN single point (4 atoms, 1,352 k-points): 12 s on 4 vCPUs (AMD EPYC).", "Together these used 5.3 vCPU-minutes."]}}